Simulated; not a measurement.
{"material": "amorphous Si₉₀Ca₁₀ oxide", "nominal_atomic_percent": {"Ca": 3.45, "O": 65.52, "Si": 31.03}, "how_its_cells_were_made": "The learned potential PET-MAD-S 1.6 cooled 6 melts of about 100 atoms (starting temperature 4100 to 4400 K) at 91 to 97 K/ps, with its pressure corrected to DFT's, to 45% of their starting temperature, and then to 300 K in a few ps. VASP, in r²SCAN+rVV10 without spin, then relaxed each glass's atoms and volume at 0 K. Springs kept the hot anions from pairing. So fast a quench leaves more disorder than a real glass has, and the composition may really crystallise or unmix.", "cell": "Number 2 of 6. One cell's values scatter about the glass's.", "atoms_in_the_cell": {"Ca": 4, "O": 66, "Si": 31}, "structure": {"method": "A learned potential's quench, last relaxed in r²SCAN+rVV10 by our DFT code.", "cubic_cell_side_angstrom": 11.208, "positions_angstrom": {"Ca": [[0.25, 5.77, 9.01], [3.97, 5.45, 7.63], [1.63, 2.6, 9.56], [5.76, 6.72, 10.72]], "O": [[10.3, 1.99, 6.18], [6.52, 4.52, 8.74], [9.14, 9.49, 1.34], [7.91, 3.82, 10.7], [0.05, 3.49, 8.22], [9.19, 8.24, 10.25], [8.94, 7.53, 5.64], [5.11, 1.54, 2.49], [1.31, 0.93, 5.08], [9.62, 9.77, 8.22], [2.6, 8.29, 2.29], [0.56, 9.69, 1.36], [0.94, 2.51, 1.39], [0.92, 7.78, 9.44], [2.62, 8.75, 7.69], [3.28, 1.13, 9.72], [5.45, 4.4, 0.07], [0.23, 7.54, 2.87], [5.8, 2.19, 9.77], [3.88, 6.12, 1.05], [4.28, 10.89, 0.86], [10.04, 5.48, 3.35], [3.8, 7.61, 5.66], [2.96, 3.71, 0.65], [2.79, 9.47, 10.27], [7.58, 9.6, 4.61], [7.29, 8.59, 8.35], [1.11, 9.76, 3.94], [5.37, 9.69, 9.78], [1.82, 5.51, 7.21], [0.78, 4.44, 10.75], [9.4, 7.01, 8.08], [4.69, 1.38, 7.49], [10.33, 1.1, 8.62], [7.99, 7.23, 3.27], [7.14, 7.81, 0.62], [10.29, 0.61, 1.8], [8.65, 3.05, 7.99], [1.19, 5.91, 4.63], [3.14, 10.24, 5.53], [10.79, 2.36, 3.66], [5.05, 7.26, 8.69], [7.48, 0.74, 3.39], [10.54, 5.45, 6.38], [9.75, 3.19, 1.36], [3.72, 3.53, 8.73], [5.39, 10.31, 3.3], [1.19, 5.1, 2.15], [2.98, 0.17, 3.15], [6.55, 3.28, 3.83], [6.49, 3.03, 6.55], [7.27, 2.42, 1.44], [9.51, 6.86, 1.16], [4.42, 2.71, 5.13], [5.09, 9.41, 7.11], [6.35, 7.41, 5.28], [1.08, 3.53, 5.51], [4.89, 5.28, 5.03], [0.92, 10.4, 8.71], [4.45, 4.22, 2.72], [4.58, 8.41, 0.65], [7.94, 5.26, 6.66], [4.79, 7.24, 3.17], [10.37, 10.79, 10.61], [7.88, 4.95, 1.91], [6.05, 0.54, 5.47]], "Si": [[3.93, 7.55, 1.84], [10.16, 2.46, 7.74], [4.41, 0.08, 2.41], [1.11, 8.84, 2.6], [8.25, 3.63, 1.06], [9.2, 6.29, 6.63], [4.22, 4.53, 1.17], [10.39, 10.44, 0.96], [1.37, 4.03, 0.94], [8.85, 6.14, 2.45], [4.22, 9.74, 10.93], [7.44, 3.95, 7.47], [6.63, 10.85, 4.25], [6.63, 1.99, 2.82], [5.06, 3.87, 4.18], [1.78, 9.04, 9.06], [2.13, 10.9, 4.45], [4.32, 2.03, 8.96], [3.63, 9.04, 6.5], [0.28, 2.19, 5.11], [7.73, 7.99, 4.67], [0.38, 5.98, 3.24], [4.93, 6.91, 4.74], [10.61, 10.78, 9.02], [6.39, 3.62, 10.13], [10.74, 2.12, 2.08], [5.67, 8.73, 8.47], [8.66, 8.13, 0.56], [0.9, 5.07, 6.0], [8.85, 8.44, 8.71], [5.41, 1.87, 6.17]]}}, "density": {"method": "The volume that VASP's r²SCAN+rVV10 gave after the learned potential's quench.", "known_error": "It was 4% from the measured density (root mean square) in 45 oxide glasses and dense films.", "g_per_cm3": 2.46}, "thermal_conductivity": {"method": "Calculated by the harmonic theory of Allen and Feldman, in r²SCAN+rVV10 without spin, by our plane-wave PAW DFT code. That relaxed the cell's atoms again at its volume, to 0.003 eV/Å, and found its force constants by perturbation theory, at 500 eV and Γ. They were interpolated to 4×4×4 wavevectors, with the long-ranged forces of the Born charges. A mode's diffusivity sums its couplings to the others by the heat flux, and we gave that sum's delta function a Gaussian's standard deviation of 1.4 meV, which is four spacings of the lower half of the modes. The modes have Bose–Einstein statistics, and the structure is frozen at every temperature. Anharmonicity, the long free paths of sound waves, any electrons' heat and a film's interfaces are left out.", "known_error": "It usually reads low, and it failed its check on films. For about 55 bulk oxide glasses at room temperature, it gave a median 0.8 of the measured value, and 0.65 to 1.1 for eight in ten. About a quarter of those were measured as diffusivities, which we multiplied by our own heat capacities. For 19 oxide and nitride films the median was 0.8 too, but that range was 0.5 to 1.6, and it predicted the changes between one laboratory's films no better than assuming none. In–Zn and In–Ga–Zn oxides read 0.45 to 0.75, and no oxide of Hf or Zr could be checked. Other temperatures are nearly unchecked, and the cold values can be much lower still, as Si₃N₄'s was at 100 K.", "at_300_k_w_per_m_k": 1.01, "along_x_y_and_z_at_300_k_w_per_m_k": [0.886, 1.09, 1.05], "by_temperature_w_per_m_k": {"100 K": 0.506, "150 K": 0.7, "200 K": 0.836, "250 K": 0.935, "300 K": 1.01, "400 K": 1.11, "500 K": 1.18, "600 K": 1.22}}, "dielectric_response": {"method": "Perturbation theory in r²SCAN+rVV10 by our DFT code, on a shifted 2×2×2 mesh, with the ions' part from the harmonic modes at Γ. One soft mode can dominate that part in a cell.", "known_error": "These weren't themselves checked against measurements. In 356 oxide cells both constants were a median 2% above those of a method in VASP, whose static constant erred by about 25% against measured oxides. That one was 1.6 to 1.8 times too high for five of nine films with much La or Zr, and only 0.4 to 0.6 of the four highest measured constants, those of Nb₂O₅, SrTa₂O₆, LaLuO₃ and a bismuth borate.", "electronic_dielectric_constant": 2.33, "static_dielectric_constant": 5.33, "mean_born_charges_e": {"Ca": 2.3, "O": -1.67, "Si": 3.26}}, "run_times": ["r²SCAN+rVV10 relaxation, perturbation theory with a field and Allen–Feldman sums in our DFT code (101 atoms): 444 s on 16 vCPUs (AMD EPYC)."]}